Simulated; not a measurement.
{"formula": "YAg2SbSe4", "space_group": "P2/m", "property": "Mössbauer parameters", "of": {"nucleus": "121Sb"}, "method": {"name": "r²SCAN", "program": "dft", "known_error": "In our tests its isomer shifts missed 16 measured ones by 0.5 mm/s on average, and its quadrupole couplings missed 83 measured ones of various elements, three of them Sb's, by 10% in the median."}, "notes": ["The parameters are for atoms at rest. Velocities are for the γ ray of 37.13 keV. The coupling is eQVzz, for the ground level's tabulated quadrupole moment Q of −543 mb (Stone, IAEA, INDC(NDS)-0833, 2021).", "The isomer shift is against InSb, from the density at the nucleus by a straight line that is fitted to the measured shifts of 16 sites. In our tests that line put InSb itself at +0.47 mm/s, and not at zero. How well it ranks similar crystals hasn't been tested.", "Spin–orbit coupling is left out, which can move the gradients at and beside Sb. In our tests it moved some heavy elements' by next to nothing, and Bi's in Bi₂Se₃ by over half.", "The remaining notes are on the crystal's structure and ground state.", "r²SCAN puts Cu's and Ag's filled d levels too high, so such a compound's gap is typically 0.6 to 1.1 eV too narrow, and can close."], "structure": {"cell": {"a": 6.921, "b": 4.123, "c": 7.187, "beta": 110.49}, "sites": [["Ag", "1a", 0, 0, 0], ["Ag", "1f", 0, 0.5, 0.5], ["Y", "1e", 0.5, 0.5, 0], ["Sb", "1g", 0.5, 0, 0.5], ["Se", "2m", 0.2535, 0, 0.7499], ["Se", "2n", 0.2481, 0.5, 0.2471]], "relaxed_in": "r²SCAN", "starting_structure": "a calculated one from the Alexandria database"}, "values": {"sites": {"Sb": {"isomer_shift_mm_per_s": -7.63, "quadrupole_coupling_mm_per_s": 0.75, "Vzz_1e21_V_per_m2": -1.71, "asymmetry": 0.68, "Vzz_axis": "at 41° to its shortest bond (to Se)"}}}, "ground_state": {"method": "r²SCAN", "program": "dft", "energy_above_hull_meV_per_atom": 39, "magnetic_order": "none"}, "notes_on_the_results": {"notes": ["By Löwdin's projections, Sb's valence shell holds 1.94 s and 2.40 p electrons, of which the p orbital along the axis of Vzz holds 0.81 electrons, and the two across it 0.80 each on average. These counts move charge from anions to cations, so they compare only between sites with like neighbours, and to about 0.03 electron. In our tests an imbalance of under 0.2 electron followed the gradient poorly. In a few test crystals an s electron was worth about −19 mm/s of shift, and a p electron +1."]}, "run_times": {"this_property": ["r²SCAN single point with electric field gradients (8 atoms, 210 k-points): 17 s on 4 vCPUs (AMD EPYC).", "r²SCAN single point (8 atoms, 210 k-points): 24 s on 4 vCPUs (AMD EPYC).", "Together these used 2.7 vCPU-minutes."]}}